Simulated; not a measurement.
{"formula": "La4O4(PO4)Cl", "space_group": "Pmn2_1", "property": "relaxed structure and formation energy", "method": {"name": "r²SCAN", "program": "dft", "known_error": "On oxides and halides in our tests, it missed measured formation enthalpies by 0.07 eV per atom and volumes by 1% on average. Its competing phases and elements may have used any of our builds. Put on one zero, their energies agreed within 0.13 meV per atom in nine of ten, but about one magnetic run in fifty ended in another state."}, "notes": ["DFT took every step of the relaxation. No distortion of lower symmetry was looked for, except any that an order of spins or orbitals brings, so the crystal may be unstable against one.", "The hull is built from a list of measured and predicted phases of these elements, in the same method. Most of those were relaxed by a learned potential and then loosely by DFT, which in a few left the potential's cell as it was.", "A label such as La1 counts that element's sites, in the structure's order.", "The gap in r²SCAN is typically 20 to 30% too narrow, by our tests."], "caution": "Some of these results are doubtful; see the notes after them.", "structure": {"cell": {"a": 13.369, "b": 5.973, "c": 5.772}, "sites": [["La", "4b", 0.1595, 0.0147, 0], ["La", "4b", 0.1644, 0.4922, 0.4875], ["P", "2a", 0, 0.5468, 0.9725], ["O", "2a", 0, 0.5738, 0.7065], ["O", "2a", 0, 0.7842, 0.0828], ["O", "4b", 0.0935, 0.4199, 0.0548], ["O", "4b", 0.2362, 0.7603, 0.7467], ["O", "4b", 0.2465, 0.7539, 0.2413], ["Cl", "2a", 0, 0.0921, 0.5422]], "relaxed_in": "r²SCAN", "before_relaxation": {"source": "a guess, made by putting other elements into another crystal's structure, and relaxing or resizing it with learned potentials", "space_group": "Pmn2_1", "cell": {"a": 13.2, "b": 5.931, "c": 5.881}, "sites": [["La", "4b", 0.1603, 0.0153, 0], ["La", "4b", 0.1654, 0.4922, 0.478], ["P", "2a", 0, 0.5338, 0.9581], ["O", "2a", 0, 0.4958, 0.6991], ["O", "2a", 0, 0.789, 0.0061], ["O", "4b", 0.0947, 0.4263, 0.0645], ["O", "4b", 0.2335, 0.7562, 0.7447], ["O", "4b", 0.2499, 0.756, 0.2376], ["Cl", "2a", 0, 0.0236, 0.4754]]}}, "values": {"formation_energy_eV_per_atom": -3.482, "energy_above_hull_meV_per_atom": 24, "cohesive_energy_eV_per_atom": 6.56, "band_gap_eV": 4.91, "gap_is_direct": false, "least_direct_gap_eV": 4.97, "density_g_per_cm3": 5.4, "volume_Å3_per_atom": 16.46, "magnetic_order": "none", "dimensions_of_bonding": 3, "is_polar": true, "nearest_neighbours_Å": {"P–O": 1.54, "La–O": 2.34, "O–Cl": 3.03}, "neighbours": {"La1": "6 O at 2.34 to 2.60 Å, 2 Cl at 3.43 and 3.82 Å and 4 La (3 at 3.77 and 1 at 3.84 Å) [2 more O at 3.67 to 3.79 Å]", "La2": "6 O at 2.38 to 2.71 Å and 1 Cl at 3.26 Å [1 more O at 3.30 Å]", "P": "4 O (3 at 1.54 and 1 at 1.55 Å)", "O1, O2 and O3": "1 P at 1.54 to 1.55 Å and 2 La at 2.58 to 2.71 Å", "O4 and O5": "4 La at 2.34 to 2.44 Å", "Cl": "1 O at 3.03 Å and 6 La (2 at 3.26, 2 at 3.43 and 2 at 3.82 Å)"}, "shortest_distances_of_other_pairs_Å": {"La–P": 3.52, "La–La": 3.69}, "lowest_mixture_of_other_formulas": [{"formula": "La3O3(PO4)", "space_group": "C2/m", "share_of_atoms": 0.786, "formation_energy_eV_per_atom": -3.499, "structure_is_from": "the Materials Project"}, {"formula": "LaOCl", "space_group": "P4/nmm", "share_of_atoms": 0.214, "formation_energy_eV_per_atom": -3.51, "structure_is_from": "the Materials Project"}], "energy_above_that_mixture_meV_per_atom": 20}, "measured": ["Measured on La4PClO8 (P21/c): volume 16.68 Å³/atom (293 K, diffraction)."], "notes_on_the_results": {"notes": ["The crystal's relaxation moved far from the starting structure.", "Through its 6 O and 2 Cl, La1 shares faces with 2 La, edges with 5 La, and corners with 8 La and 2 P. Through its 6 O and 1 Cl, La2 shares a face with 1 La, edges with 6 La, and corners with 4 La and 2 P. Through its 4 O, P shares corners with 8 La.", "Started from a learned potential's guess instead, DFT ends with 12 of the 28 atoms over 0.15 Å from the places that are given, by up to 1.10 Å for Cl, in a cell that is strained by up to 3%. That is 10 meV lower for all 28 atoms together.", "The formation energy is relative to double hcp La, black P (measured enthalpies usually start from red P or else from white P, which lies higher), O₂ molecules and Cl₂ molecules.", "The crystal lies 24 meV per atom above another structure of this formula, in space group P2_1/c. That structure has a formation energy of −3.507 eV per atom and 16.7 Å³ per atom, and is listed with 112 atoms in its primitive cell. On its own mesh of k-points, that structure's gap is 5.1 eV in r²SCAN. The Materials Project or the COD lists a sample in that space group.", "No moments survive from a start with parallel spins.", "The band gap is indirect, from the zone-boundary point k = (0, 0.5, 0) to Γ. The least direct gap lies at Γ. Here k is in the reciprocal axes of the conventional cell."]}, "run_times": {"relaxation_and_ground_state": ["The learned potential PET-MAD, first guess at the structure, which DFT may not use (28 atoms): 13 s on 4 vCPUs (Intel Xeon).", "r²SCAN single point, 2 runs (28 atoms, spin-polarised): 58 s (18 k-points) and 68 s (24 k-points) on 4 vCPUs (Intel Xeon).", "r²SCAN single point, 2 runs (28 atoms, 100 k-points): 21 to 27 s each on 16 vCPUs (Intel Xeon).", "r²SCAN relaxation, 3 runs (28 atoms): from 12 s (24 k-points, 2 steps) to 30 s (18 k-points, 8 steps) on 16 vCPUs (Intel Xeon), summing to 66 s.", "r²SCAN single point with band energies, 2 runs (28 atoms, 24 k-points): 29 s (bands at 26 k-points) and 99 s (bands at 89 k-points) on 16 vCPUs (Intel Xeon).", "Together these used 74 vCPU-minutes."]}}